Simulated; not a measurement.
{"material": "amorphous Ta₆₄Ca₁₆Fe₁₁Au₉", "nominal_atomic_percent": {"Au": 9.0, "Ca": 16.0, "Fe": 11.0, "Ta": 64.0}, "how_its_cells_were_made": "The learned potential PET-OMat-S 1.0 cooled 6 melts of about 100 atoms (starting temperature 2800 to 3200 K) at 31 to 35 K/ps, with its pressure corrected to DFT's, to 45% of their starting temperature, and then to 300 K in a few ps. VASP, in r²SCAN at one k-point, with collinear spin from a ferromagnetic start, then relaxed each glass's atoms and volume at 0 K. So fast a quench leaves more disorder than a real glass has, and the composition may really crystallise or unmix.", "caution": "Some of these results are doubtful; see the notes after them.", "cell": "Number 5 of 6. One cell's values scatter about the glass's.", "atoms_in_the_cell": {"Au": 9, "Ca": 16, "Fe": 11, "Ta": 63}, "structure": {"method": "A learned potential's quench, relaxed in r²SCAN by VASP.", "cubic_cell_side_angstrom": 12.622, "positions_angstrom": {"Au": [[8.41, 3.8, 5.41], [12.59, 0.68, 9.76], [11.27, 3.94, 0.43], [0.93, 5.85, 2.92], [12.27, 5.19, 8.33], [6.2, 3.77, 3.53], [11.74, 3.6, 6.01], [11.69, 12.26, 7.31], [8.49, 4.53, 1.14]], "Ca": [[10.36, 11.52, 2.39], [11.02, 4.47, 3.37], [9.33, 0.15, 9.11], [8.65, 2.23, 2.81], [12.24, 9.49, 7.81], [0.1, 8.59, 3.46], [9.9, 1.25, 5.7], [0.59, 6.46, 6.01], [9.47, 10.23, 6.03], [9.48, 1.92, 12.12], [0.47, 11.83, 4.69], [12.48, 1.32, 1.24], [9.86, 6.16, 6.26], [1.63, 2.44, 4.17], [10.26, 3.34, 8.77], [1.37, 2.74, 7.63]], "Fe": [[3.07, 7.61, 4.65], [10.9, 9.1, 1.1], [4.6, 11.56, 10.68], [6.71, 9.86, 7.21], [5.86, 0.5, 9.13], [9.86, 7.67, 11.73], [7.29, 2.65, 10.1], [2.73, 5.17, 4.59], [0.5, 7.38, 9.42], [0.8, 7.72, 0.66], [2.64, 2.91, 10.87]], "Ta": [[2.61, 8.14, 8.49], [5.15, 11.02, 2.47], [5.49, 8.28, 2.34], [6.64, 4.78, 11.5], [2.6, 9.6, 6.05], [12.25, 5.93, 11.14], [7.17, 11.89, 4.19], [5.42, 9.73, 4.98], [7.12, 0.1, 11.43], [5.86, 5.58, 1.54], [2.0, 10.36, 10.23], [2.92, 0.62, 9.5], [0.4, 3.05, 11.05], [6.35, 5.37, 6.72], [7.31, 12.46, 1.48], [6.06, 2.63, 0.74], [4.41, 3.54, 5.71], [7.01, 10.58, 9.61], [1.88, 11.87, 7.51], [4.25, 1.15, 7.18], [2.93, 9.69, 3.22], [2.53, 12.24, 2.1], [6.34, 10.03, 12.56], [3.49, 9.81, 0.27], [4.98, 7.98, 7.06], [3.98, 4.82, 12.02], [4.86, 1.27, 2.88], [3.16, 6.95, 1.6], [9.08, 10.3, 12.17], [7.78, 9.7, 2.67], [8.07, 7.55, 0.84], [9.4, 5.35, 11.37], [7.68, 7.83, 8.07], [2.11, 5.12, 9.75], [4.54, 3.65, 8.8], [11.67, 11.38, 11.39], [3.44, 5.68, 7.11], [6.91, 2.54, 7.66], [10.22, 6.99, 9.35], [5.23, 7.39, 12.27], [3.63, 4.19, 2.42], [3.95, 12.05, 4.94], [12.03, 8.75, 11.25], [4.74, 12.59, 0.32], [5.08, 6.3, 4.41], [9.75, 8.01, 3.25], [3.02, 2.23, 0.7], [9.67, 9.68, 9.61], [4.33, 10.87, 7.98], [2.0, 12.56, 11.95], [6.64, 12.22, 6.87], [2.5, 7.47, 11.34], [7.54, 7.84, 10.71], [4.74, 9.08, 10.16], [0.72, 10.38, 0.7], [7.62, 5.21, 9.09], [6.39, 1.65, 5.19], [11.07, 6.71, 1.08], [4.88, 1.94, 10.99], [1.41, 4.85, 0.38], [7.39, 7.94, 5.18], [4.93, 6.37, 9.52], [7.92, 6.06, 3.4]]}}, "density": {"method": "The volume that VASP's r²SCAN gave after the learned potential's quench.", "known_error": "Against 31 measured amorphous metals it was 3% high on average, and its root-mean-square error in a change was 9%.", "g_per_cm3": 11.9}, "notes_on_the_results": {"caution": ["Some or all of this alloy's cells have partly unmixed, into domains about as wide as a cell. So the values can depend on the cell's size, and needn't be a uniform glass's."]}}